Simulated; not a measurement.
{"material": "amorphous Hf₀.₉Si₀.₁O₂ on monolayer MoSe₂", "family": "amorphous insulators on monolayer channels", "design": {"channel": "MoSe2", "host": "Hf", "guest": "Si", "share": 0.1, "nitrogen": 0}, "what": "one periodic stack of amorphous Hf₀.₉Si₀.₁O₂ and monolayer MoSe₂, with two interfaces", "formula": "Hf36Mo12H8O84Se24Si4", "method": "A stack is periodic, with one perfect trigonal prismatic sheet of 12 formula units between the two faces of a film of the insulator. The film was melted and quenched alone by the learned potential PET-MAD, with every mass set to 25 u, and four hydrogens on each face, which extra anions balance (two H₂O in an oxide). Restraints kept it within 21 Å, the anions apart, and each hydrogen on an anion near its face. That potential, with D3's dispersion, laid the sheet on the film and set the stack's height. Then r²SCAN+rVV10 relaxed its atoms for up to about eight steps at Γ, and r²SCAN at one other k-point lined up the sheet and the film's middle by the potentials at their atoms. The insulator's edges are medians over 6 cells of the glass alone, which PET-MAD quenched and r²SCAN relaxed. They are from PBE0 with 1/ε∞ of exact exchange, in one snapshot of PET-MAD's zero-point and 300 K vibrations. The sheet is cut from the 2H crystal, as r²SCAN+rVV10 relaxes that. Its edges are the free sheet's in HSE06, each moved as spin–orbit coupling moves r²SCAN's. The code is our DFT code, but for the crystal, the spin–orbit shifts and the glass's ε∞, which are VASP's.", "check_against_measurements": {"summary": "This method failed its check, against 20 barriers for holes by photoemission on MoS₂ and WS₂ of one or more layers. A change of insulator was 1.31 eV off (root mean square), where 0.5 was allowed and predicting no change gives 1.28. The values were 1.0 eV off, and the worst, one each of TiO₂ and ZnO, 2.5 eV. Three changes of channel on silica were 0.95 eV off, against 0.57. Six conduction edges by internal photoemission were from 0.4 eV too low to 1.4 eV too high. These figures are from before hydrogen was tethered to the anions in the melt. The channel's gap, which the barrier for electrons subtracts, is unchecked, as are the density, the permittivity and the bonds.", "properties": {}}, "caveats": ["The barriers rest on the dipoles of the film's faces, which the potential and the assumed amount of hydrogen set, and the standard errors leave that out. The potential feels no long-range field, and nothing keeps a film unpolarised. So a stack's barriers are for the film's middle, between faces whose own can differ by 2 eV. An insulator that is grown on a sheet may meet it quite differently, and its screening of the sheet's gap isn't included.", "A stack has a gap if r²SCAN gives it over 0.3 eV at its one k-point. The others are averaged in, and the mean is unsound if they are the majority.", "By our own rule, a cell is partly crystallised if its cations' strongest Bragg peak is over half a perfect crystal's. Glassy ones have 0.15 to 0.4 of it, and some lie between.", "The hybrid's gaps of these glasses can miss those of real films by about 2 eV either way. Silica's is 9.9 eV against a measured 8.9 (Afanas'ev and Stesmans, 2000).", "The quick quench leaves defects in some films, such as molecules of water, or silicon with under four anions."], "this_stack": {"electron_barrier_ev": 1.717, "hole_barrier_ev": 2.964, "r2scan_gap_at_one_k_point_ev": 2.0}, "mean_of_all_stacks": {"electron_barrier_ev": 2.058, "hole_barrier_ev": 2.623, "percent_with_a_gap": 100.0}, "partly_crystallised": false, "strongest_bragg_peak_of_the_cations": 0.267, "closest_pair_across_without_hydrogen": {"atoms": "Se–O", "angstrom": 3.07}, "hydrogens_on_no_anion": 0, "oxygens_with_two_or_more_hydrogens": 0, "silicons_with_under_four_anions": 0, "quench_ps": 13.8, "structure_from_learned_potential": {"lattice_angstrom": [[11.46, 0.0, 0.0], [-5.73, 9.924, 0.0], [0.0, 0.0, 25.407]], "sites_fractional": [["Mo", 0.1783, 0.6687, 0.0574], ["Se", 0.8435, 0.3349, 0.9927], ["Se", 0.8453, 0.3359, 0.1229], ["Mo", 0.3451, 0.0025, 0.0576], ["Se", 0.0117, 0.6685, 0.9923], ["Se", 0.0119, 0.6684, 0.1227], ["Mo", 0.1798, 0.169, 0.057], ["Se", 0.8475, 0.8357, 0.9942], ["Se", 0.8456, 0.8366, 0.1229], ["Mo", 0.3447, 0.5019, 0.0578], ["Se", 0.0116, 0.169, 0.9921], ["Se", 0.0136, 0.1704, 0.1212], ["Mo", 0.5117, 0.8356, 0.0575], ["Se", 0.1788, 0.5023, 0.9921], ["Se", 0.1777, 0.5023, 0.1225], ["Mo", 0.5118, 0.3357, 0.0576], ["Se", 0.1791, 0.0019, 0.9922], ["Se", 0.1794, 0.0033, 0.1228], ["Mo", 0.6779, 0.6684, 0.058], ["Se", 0.3459, 0.3363, 0.9922], ["Se", 0.345, 0.3353, 0.1225], ["Mo", 0.8451, 0.003, 0.0577], ["Se", 0.5111, 0.668, 0.993], ["Se", 0.5115, 0.6693, 0.1229], ["Mo", 0.6782, 0.1691, 0.0581], ["Se", 0.3451, 0.8357, 0.9924], ["Se", 0.3449, 0.8356, 0.1224], ["Mo", 0.8445, 0.5019, 0.0576], ["Se", 0.512, 0.169, 0.9926], ["Se", 0.5112, 0.1691, 0.1229], ["Mo", 0.014, 0.836, 0.058], ["Se", 0.6781, 0.5027, 0.9926], ["Se", 0.6781, 0.5021, 0.1228], ["Mo", 0.0115, 0.3364, 0.0571], ["Se", 0.6785, 0.0033, 0.9928], ["Se", 0.6782, 0.002, 0.1229], ["O", 0.0309, 0.9862, 0.8762], ["Hf", 0.1063, 0.1367, 0.479], ["Hf", 0.6756, 0.0663, 0.6107], ["O", 0.496, 0.0993, 0.6269], ["O", 0.854, 0.7687, 0.4401], ["Hf", 0.5244, 0.8495, 0.5094], ["O", 0.6641, 0.9785, 0.7559], ["O", 0.9118, 0.3231, 0.7718], ["O", 0.0824, 0.6148, 0.3626], ["O", 0.0404, 0.4774, 0.6877], ["Hf", 0.777, 0.1205, 0.4777], ["O", 0.0714, 0.9937, 0.6533], ["O", 0.8205, 0.4987, 0.7581], ["O", 0.6448, 0.39, 0.6559], ["O", 0.9149, 0.3605, 0.8682], ["O", 0.0153, 0.8199, 0.3407], ["O", 0.2956, 0.6882, 0.6603], ["O", 0.8504, 0.0966, 0.8403], ["Si", 0.841, 0.2317, 0.8288], ["O", 0.562, 0.3623, 0.4355], ["O", 0.1485, 0.4523, 0.6006], ["O", 0.6248, 0.2365, 0.731], ["Hf", 0.4133, 0.2715, 0.3696], ["O", 0.3033, 0.1433, 0.5158], ["Hf", 0.8674, 0.1286, 0.3081], ["O", 0.8572, 0.0861, 0.2339], ["Hf", 0.1698, 0.7546, 0.5284], ["O", 0.6066, 0.0592, 0.5354], ["O", 0.5953, 0.7071, 0.3817], ["Hf", 0.9983, 0.374, 0.5335], ["O", 0.3672, 0.9064, 0.5098], ["Hf", 0.8231, 0.3946, 0.6893], ["Hf", 0.3353, 0.8993, 0.6629], ["O", 0.3271, 0.5885, 0.3688], ["O", 0.8679, 0.1597, 0.5532], ["O", 0.1249, 0.8204, 0.6901], ["Hf", 0.5364, 0.0449, 0.7786], ["O", 0.1006, 0.9883, 0.7638], ["O", 0.1024, 0.6561, 0.6048], ["O", 0.4763, 0.8905, 0.833], ["O", 0.374, 0.2564, 0.6174], ["Si", 0.141, 0.9698, 0.7059], ["O", 0.606, 0.7398, 0.6974], ["O", 0.1373, 0.2648, 0.8058], ["O", 0.6543, 0.1825, 0.4388], ["O", 0.3757, 0.7125, 0.4601], ["Hf", 0.4142, 0.0768, 0.5501], ["O", 0.6852, 0.8141, 0.4923], ["O", 0.8162, 0.0283, 0.6467], ["Hf", 0.3329, 0.7117, 0.7869], ["O", 0.6779, 0.0435, 0.3288], ["O", 0.5686, 0.292, 0.5353], ["Hf", 0.9512, 0.5189, 0.8219], ["O", 0.5028, 0.6946, 0.7972], ["Hf", 0.4663, 0.2384, 0.6763], ["O", 0.6254, 0.8701, 0.5811], ["O", 0.6809, 0.8222, 0.8972], ["Hf", 0.9808, 0.7577, 0.629], ["O", 0.1256, 0.2012, 0.5714], ["O", 0.453, 0.1692, 0.8097], ["O", 0.9506, 0.691, 0.8286], ["O", 0.8923, 0.3167, 0.4656], ["O", 0.3955, 0.6825, 0.5577], ["Si", 0.1454, 0.5657, 0.6396], ["O", 0.9957, 0.7507, 0.5447], ["Hf", 0.4776, 0.5544, 0.7336], ["O", 0.7848, 0.262, 0.6345], ["O", 0.9094, 0.3183, 0.3213], ["Hf", 0.7502, 0.8652, 0.4115], ["Hf", 0.9785, 0.7087, 0.4029], ["O", 0.5315, 0.2007, 0.3489], ["O", 0.722, 0.4329, 0.8537], ["O", 0.4297, 0.515, 0.4484], ["Hf", 0.7923, 0.9271, 0.7141], ["Hf", 0.5551, 0.0558, 0.3761], ["Hf", 0.2701, 0.7151, 0.3961], ["O", 0.6377, 0.5612, 0.7795], ["O", 0.458, 0.3575, 0.7364], ["O", 0.3653, 0.8732, 0.7441], ["Hf", 0.0748, 0.0126, 0.3509], ["O", 0.3765, 0.438, 0.5454], ["Hf", 0.825, 0.771, 0.5207], ["Hf", 0.0113, 0.0697, 0.8111], ["O", 0.1695, 0.2892, 0.6827], ["Si", 0.4524, 0.5668, 0.385], ["O", 0.8469, 0.4315, 0.5366], ["Hf", 0.6479, 0.8726, 0.8291], ["O", 0.4517, 0.4519, 0.3479], ["O", 0.1494, 0.6129, 0.815], ["O", 0.8066, 0.8604, 0.7932], ["O", 0.6268, 0.9518, 0.4362], ["O", 0.3778, 0.892, 0.369], ["O", 0.1323, 0.3417, 0.4907], ["O", 0.0944, 0.0064, 0.4256], ["O", 0.8539, 0.8209, 0.6011], ["Hf", 0.4909, 0.7293, 0.6312], ["O", 0.8405, 0.5182, 0.4131], ["O", 0.2624, 0.1311, 0.3302], ["Hf", 0.9651, 0.0385, 0.5978], ["O", 0.1415, 0.76, 0.4482], ["Hf", 0.8336, 0.7003, 0.7746], ["O", 0.9079, 0.0768, 0.4473], ["O", 0.2564, 0.9143, 0.5926], ["O", 0.6951, 0.5751, 0.5399], ["Hf", 0.0969, 0.334, 0.7422], ["O", 0.3089, 0.0531, 0.701], ["O", 0.4217, 0.5286, 0.6546], ["Hf", 0.7138, 0.4448, 0.5815], ["Hf", 0.2692, 0.3509, 0.6153], ["Hf", 0.3019, 0.533, 0.5006], ["O", 0.9763, 0.9764, 0.5254], ["O", 0.5192, 0.912, 0.6577], ["O", 0.8736, 0.7865, 0.7046], ["O", 0.8681, 0.9656, 0.3486], ["O", 0.8673, 0.5609, 0.6413], ["O", 0.0671, 0.1921, 0.328], ["O", 0.6804, 0.1787, 0.8269], ["Hf", 0.6113, 0.3659, 0.7861], ["Hf", 0.4329, 0.3422, 0.4915], ["O", 0.2885, 0.5261, 0.7504], ["O", 0.1364, 0.5667, 0.5102], ["Hf", 0.7385, 0.3752, 0.4612], ["O", 0.9466, 0.105, 0.7388], ["O", 0.2921, 0.2554, 0.4344], ["H", 0.0365, 0.5232, 0.3489], ["H", 0.9175, 0.1294, 0.205], ["H", 0.1478, 0.2756, 0.3208], ["H", 0.8364, 0.337, 0.321], ["H", 0.7095, 0.3739, 0.8829], ["H", 0.3606, 0.1454, 0.8035], ["H", 0.0394, 0.9073, 0.8795], ["H", 0.7653, 0.8462, 0.9141]]}, "structure_after_r2scan": {"lattice_angstrom": [[11.46, 0.0, 0.0], [-5.73, 9.924, 0.0], [0.0, 0.0, 25.407]], "sites_fractional": [["Mo", 0.1763, 0.6226, 0.056], ["Se", 0.8414, 0.2882, 0.9916], ["Se", 0.8436, 0.2906, 0.1225], ["Mo", 0.343, 0.956, 0.0563], ["Se", 0.0095, 0.6221, 0.9904], ["Se", 0.0103, 0.6231, 0.1216], ["Mo", 0.1766, 0.1225, 0.0558], ["Se", 0.8437, 0.7895, 0.9921], ["Se", 0.8433, 0.7895, 0.1215], ["Mo", 0.3425, 0.4559, 0.0563], ["Se", 0.0092, 0.1235, 0.9907], ["Se", 0.0108, 0.1232, 0.121], ["Mo", 0.5099, 0.7896, 0.0564], ["Se", 0.1758, 0.4555, 0.9906], ["Se", 0.1763, 0.4566, 0.1217], ["Mo", 0.5093, 0.2892, 0.0565], ["Se", 0.1772, 0.9561, 0.9905], ["Se", 0.1766, 0.9562, 0.1216], ["Mo", 0.6754, 0.6221, 0.0565], ["Se", 0.3432, 0.2896, 0.9907], ["Se", 0.3424, 0.2891, 0.1216], ["Mo", 0.8427, 0.957, 0.0565], ["Se", 0.5087, 0.6223, 0.991], ["Se", 0.5091, 0.6225, 0.1219], ["Mo", 0.676, 0.1234, 0.0576], ["Se", 0.3436, 0.7895, 0.9907], ["Se", 0.3427, 0.7892, 0.1216], ["Mo", 0.843, 0.4562, 0.0565], ["Se", 0.5104, 0.1231, 0.9912], ["Se", 0.5083, 0.1226, 0.1223], ["Mo", 0.0109, 0.7895, 0.0562], ["Se", 0.6758, 0.4556, 0.9912], ["Se", 0.6761, 0.456, 0.1219], ["Mo", 0.0094, 0.29, 0.0564], ["Se", 0.6761, 0.959, 0.9918], ["Se", 0.6761, 0.9559, 0.1224], ["O", 0.0424, 0.9946, 0.8727], ["Hf", 0.1047, 0.1495, 0.4776], ["Hf", 0.6743, 0.0777, 0.6106], ["O", 0.4952, 0.1111, 0.6275], ["O", 0.8535, 0.7836, 0.4387], ["Hf", 0.5219, 0.8615, 0.5087], ["O", 0.6659, 0.9889, 0.757], ["O", 0.9162, 0.3352, 0.775], ["O", 0.08, 0.6276, 0.3619], ["O", 0.0391, 0.492, 0.6874], ["Hf", 0.7747, 0.1316, 0.4777], ["O", 0.0695, 0.0045, 0.6523], ["O", 0.823, 0.5104, 0.7575], ["O", 0.6435, 0.4004, 0.6543], ["O", 0.9161, 0.3722, 0.8708], ["O", 0.0165, 0.8348, 0.34], ["O", 0.2948, 0.701, 0.6597], ["O", 0.8539, 0.1077, 0.8425], ["Si", 0.8442, 0.2431, 0.8315], ["O", 0.5601, 0.3723, 0.435], ["O", 0.1488, 0.4649, 0.6007], ["O", 0.6263, 0.2498, 0.7308], ["Hf", 0.4096, 0.283, 0.3687], ["O", 0.3018, 0.1552, 0.5155], ["Hf", 0.8792, 0.1585, 0.3141], ["O", 0.902, 0.1408, 0.2403], ["Hf", 0.1695, 0.7657, 0.5276], ["O", 0.6062, 0.0724, 0.5352], ["O", 0.5938, 0.72, 0.3818], ["Hf", 0.9958, 0.3847, 0.5343], ["O", 0.367, 0.9205, 0.51], ["Hf", 0.8227, 0.4101, 0.6874], ["Hf", 0.3358, 0.9119, 0.6634], ["O", 0.3244, 0.5985, 0.3695], ["O", 0.8668, 0.1688, 0.5531], ["O", 0.1242, 0.8315, 0.6894], ["Hf", 0.539, 0.056, 0.7802], ["O", 0.0956, 0.996, 0.7626], ["O", 0.0998, 0.6665, 0.6038], ["O", 0.4796, 0.9019, 0.834], ["O", 0.372, 0.2658, 0.6179], ["Si", 0.1389, 0.9805, 0.7049], ["O", 0.607, 0.7532, 0.6966], ["O", 0.142, 0.2759, 0.806], ["O", 0.6553, 0.1954, 0.4369], ["O", 0.372, 0.7245, 0.4602], ["Hf", 0.4118, 0.0897, 0.5507], ["O", 0.6887, 0.8334, 0.4923], ["O", 0.814, 0.039, 0.6469], ["Hf", 0.3345, 0.7237, 0.7879], ["O", 0.6849, 0.0661, 0.3275], ["O", 0.5669, 0.3043, 0.5354], ["Hf", 0.951, 0.528, 0.8227], ["O", 0.5059, 0.7078, 0.796], ["Hf", 0.4659, 0.2494, 0.6766], ["O", 0.6239, 0.8825, 0.5806], ["O", 0.6819, 0.8086, 0.8927], ["Hf", 0.9814, 0.7718, 0.6278], ["O", 0.1232, 0.214, 0.5723], ["O", 0.4579, 0.1842, 0.8096], ["O", 0.9532, 0.7021, 0.8282], ["O", 0.8905, 0.3277, 0.4667], ["O", 0.3936, 0.6945, 0.5574], ["Si", 0.1444, 0.5785, 0.6394], ["O", 0.9962, 0.7639, 0.5432], ["Hf", 0.4804, 0.5687, 0.7331], ["O", 0.7868, 0.2733, 0.6347], ["O", 0.9117, 0.3449, 0.3304], ["Hf", 0.7496, 0.8791, 0.4106], ["Hf", 0.9799, 0.724, 0.402], ["O", 0.5237, 0.2073, 0.3485], ["O", 0.726, 0.4444, 0.8528], ["O", 0.4292, 0.5275, 0.4484], ["Hf", 0.7936, 0.9403, 0.7144], ["Hf", 0.5561, 0.0678, 0.3747], ["Hf", 0.2677, 0.7262, 0.3956], ["O", 0.6418, 0.5756, 0.7787], ["O", 0.4597, 0.3713, 0.7357], ["O", 0.368, 0.8848, 0.7445], ["Hf", 0.0726, 0.027, 0.351], ["O", 0.374, 0.4488, 0.5452], ["Hf", 0.8256, 0.7843, 0.5192], ["Hf", 0.0128, 0.081, 0.8116], ["O", 0.171, 0.3033, 0.6835], ["Si", 0.4515, 0.5791, 0.385], ["O", 0.8448, 0.4426, 0.537], ["Hf", 0.6504, 0.8814, 0.8305], ["O", 0.4524, 0.4652, 0.3478], ["O", 0.1498, 0.6215, 0.8144], ["O", 0.8097, 0.874, 0.7925], ["O", 0.6247, 0.9637, 0.4351], ["O", 0.3792, 0.9013, 0.368], ["O", 0.1301, 0.3526, 0.4909], ["O", 0.0959, 0.0175, 0.4252], ["O", 0.8523, 0.8324, 0.5995], ["Hf", 0.4903, 0.7414, 0.6308], ["O", 0.8409, 0.534, 0.4152], ["O", 0.2569, 0.1498, 0.3277], ["Hf", 0.9618, 0.0507, 0.5964], ["O", 0.1416, 0.7734, 0.4479], ["Hf", 0.8382, 0.7145, 0.7744], ["O", 0.9048, 0.0879, 0.4467], ["O", 0.2553, 0.925, 0.593], ["O", 0.6935, 0.5869, 0.5364], ["Hf", 0.099, 0.3461, 0.7438], ["O", 0.3069, 0.0643, 0.7009], ["O", 0.4226, 0.541, 0.6539], ["Hf", 0.7122, 0.4596, 0.5803], ["Hf", 0.2689, 0.3624, 0.6157], ["Hf", 0.2998, 0.5442, 0.5007], ["O", 0.9772, 0.9896, 0.5243], ["O", 0.5194, 0.924, 0.6577], ["O", 0.8731, 0.796, 0.7034], ["O", 0.8687, 0.9815, 0.3482], ["O", 0.8648, 0.5746, 0.6393], ["O", 0.0666, 0.217, 0.3475], ["O", 0.6834, 0.1878, 0.8278], ["Hf", 0.6133, 0.3804, 0.7854], ["Hf", 0.4323, 0.3546, 0.491], ["O", 0.2912, 0.54, 0.7501], ["O", 0.1334, 0.5765, 0.5099], ["Hf", 0.7368, 0.3868, 0.461], ["O", 0.9482, 0.1186, 0.7394], ["O", 0.2914, 0.2675, 0.4339], ["H", 0.0292, 0.5321, 0.3518], ["H", 0.965, 0.1749, 0.2117], ["H", 0.1459, 0.3027, 0.3407], ["H", 0.8373, 0.3607, 0.3251], ["H", 0.7089, 0.3835, 0.8819], ["H", 0.3637, 0.1582, 0.8087], ["H", 0.0401, 0.9102, 0.8775], ["H", 0.7435, 0.7993, 0.9159]]}, "definitions": "The barrier for holes is the channel's valence edge less the insulator's, and that for electrons is the insulator's conduction edge less the channel's. By our own rule, the glass's valence edge passes over one filled level for every 20 anions, which in oxides usually puts it 0.2 to 0.7 eV under the highest, and with nitrogen can put it further. Its conduction edge passes over up to as many empty levels that are spread over fewer than ten atoms.", "run_times": ["r²SCAN and HSE06 on the channel in our DFT code, 2 runs (3 to 12 atoms): 10 to 58 s each on 16 vCPUs (AMD EPYC).", "melt, quench and vibrations of the glass with PET-MAD, 6 runs (99 atoms): 1,576 to 2,757 s each on 4 vCPUs (AMD EPYC).", "r²SCAN relaxation of the glass in our DFT code, 6 runs (99 atoms): 158 to 299 s each on 16 vCPUs (AMD EPYC, Intel Xeon).", "levels of the glass in our DFT code, once with HSE06 and twice with dielectric-dependent PBE0, 6 runs (99 atoms): 419 to 753 s each on 16 vCPUs (AMD EPYC, Intel Xeon).", "melt and quench of the film with PET-MAD, 16 runs (132 atoms): 830 to 1,833 s each on 4 vCPUs (AMD EPYC, Intel Xeon).", "relaxation of the sheet on the film with PET-MAD and D3, 16 runs (168 atoms): 547 to 897 s each on 4 vCPUs (AMD EPYC).", "r²SCAN+rVV10 relaxation of the stack in our DFT code, 16 runs (168 atoms): 97 to 411 s each on 16 vCPUs (AMD EPYC, Intel Xeon)."]}